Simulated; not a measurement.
{"formula": "Pb2ReF8", "space_group": "P-1", "property": "orbital make-up of the electronic states", "method": {"name": "r²SCAN+rVV10, with Löwdin's projections of the states", "program": "our DFT code", "known_error": "In our tests on 61 crystals, our DFT code and VASP agreed within 0.05 eV on a centre and 1 point on a share nine times in ten, but another choice of orbitals often changes a share by 10 to 60% of itself, and typically moves a centre by 0.1 eV, or by 0.3 for an early metal's d and 0.7 for a metal's p."}, "notes": ["Our DFT code projects the states on free atoms' orbitals, made orthogonal by Löwdin's method, and our own script averages over energy, so counts and shares are approximate.", "A shell's centre is the mean energy of the middle 80% of its filled states, over all its element's atoms, and its marks are the means around their 10% and 90% points. Its count includes its share of the bonds, so a formally empty shell has one too.", "What a shell has below the lowest energy that is counted, as in the 2s bands of N, O and F, is left out, so its count can be short.", "Energies are from the valence-band top, and states are counted down to −12 eV, or −17 for Pb 6s. A shell may have gaps between its marks, so its centre is a mean and needn't be a level. Weight in a distant band can pull a mark far out, and the centre too.", "The shares of the highest filled and the lowest empty state are means over any states that are degenerate with them. Those within 0.3 eV can differ, since a flatter band nearby can outweigh that state.", "The rest of the states lies in shells that aren't named, such as most elements' outer s, or in no orbital, as between the atoms. Most metals' empty p shells aren't projected on, so their neighbours' counts and shares take in part of that weight.", "These states are calculated without spin–orbit coupling, which would split Pb 6p and Re 5d.", "The remaining notes are on the crystal's structure and ground state.", "Without a U, the gap in r²SCAN+rVV10 of a compound with moments on an open d shell can be several times too narrow.", "With spin–orbit coupling a gap in r²SCAN+rVV10 is usually too narrow, so it needn't be nearer the real one than the gap without.", "The magnetic orders were compared without spin–orbit coupling, which is strong on Re, and can change which is lowest.", "r²SCAN+rVV10 can choose the wrong magnetic order, or give one to a crystal that really has none."], "caution": "The crystal's structure or ground state is in some doubt; see the notes after the results.", "structure": {"cell": {"a": 4.697, "b": 5.022, "c": 7.258, "alpha": 108.32, "beta": 104.5, "gamma": 94.92}, "sites": [["Pb", "2i", 0.3213, 0.3367, 0.6573], ["Re", "1a", 0, 0, 0], ["F", "2i", 0.2359, -0.004, 0.2634], ["F", "2i", 0.2591, 0.8107, 0.8491], ["F", "2i", 0.2454, 0.6075, 0.4515], ["F", "2i", 0.2379, 0.366, 0.0391]], "relaxed_in": "r²SCAN+rVV10", "starting_structure": "a calculated one from the Alexandria database"}, "values": {"filled_shells": {"Pb 6s": {"electrons_per_atom": 1.9, "centre_eV": -6.17, "lower_mark_eV": -8.7, "upper_mark_eV": -2.5}, "Pb 6p": {"electrons_per_atom": 0.7, "centre_eV": -5.1, "lower_mark_eV": -7.1, "upper_mark_eV": -2.5}, "Re 5d": {"electrons_per_atom": 4.3, "centre_eV": -3.42, "lower_mark_eV": -7.3, "upper_mark_eV": -0.1}, "F 2p": {"electrons_per_atom": 5.6, "centre_eV": -4.96, "lower_mark_eV": -7.1, "upper_mark_eV": -3.4}}, "shares_within_0.3_eV_of_the_valence_band_top_percent": {"Re 5d": 68, "F 2p": 28, "Pb 6p": 1, "the rest": 2}, "shares_within_0.3_eV_of_the_conduction_band_bottom_percent": {"Re 5d": 79, "F 2p": 15, "Pb 6p": 4, "the rest": 1}, "shares_of_the_highest_filled_state_percent": {"Re 5d": 66, "F 2p": 31, "Pb 6s": 1, "the rest": 2}, "shares_of_the_lowest_empty_state_percent": {"Re 5d": 72, "Pb 6p": 14, "F 2p": 11, "the rest": 3}}, "ground_state": {"method": "r²SCAN+rVV10", "program": "our DFT code", "energy_above_hull_meV_per_atom": 0, "magnetic_order": "antiferromagnetic"}, "notes_on_the_results": {"notes": ["The remaining notes are on the crystal's structure and ground state.", "The crystal's relaxation moved far from the starting structure."]}, "run_times": {"this_property": ["Our DFT code, r²SCAN+rVV10 single point with density of states (22 atoms, 4×4×4 k-mesh, 9×9×9 k-mesh for the density of states, spin-polarised): 1.9 min on 16 vCPUs (Intel Xeon)."]}}